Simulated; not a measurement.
{"formula": "Ti3VN4", "space_group": "Pm-3m", "property": "phonon-limited electrical resistivity", "method": {"name": "An attempt at harmonic phonons and their coupling to each spin's electrons by linear response in PBEsol, without spin–orbit coupling, and then at the Boltzmann equation with the spins held as they came out, whose result our own script scales to the converged plasma energies", "program": "dft"}, "notes": ["The resistivity is the ordered model's. Scattering by disorder is left out, and can far outweigh the phonons', so the disordered alloy's may be many times higher.", "Magnons and disorder of the spins are left out. They add to the resistivity and mix the two spins' currents, the more so the nearer the ordering temperature is, which isn't calculated here.", "These numbers are for spins that are held in order, which can itself make directions differ. If the real crystal orders only below 300 K, or not at all, then at 300 K its current isn't polarised, and any disordered moments may scatter more than the phonons do.", "It's in PBEsol since the DFT code's linear response in r²SCAN doesn't take magnets.", "The remaining notes are on the crystal's structure and ground state.", "r²SCAN can give a metal moments that are too large, or that the real one lacks, and can choose the wrong order."], "caution": "Some of these results are doubtful; see the notes after them.", "structure": {"cell": {"a": 4.22}, "sites": [["Ti", "3c", 0, 0.5, 0.5], ["V", "1a", 0, 0, 0], ["N", "1b", 0.5, 0.5, 0.5], ["N", "3d", 0.5, 0, 0]], "relaxed_in": "r²SCAN", "starting_structure": "an ordered model of a disordered alloy, made by putting other elements into a structure from the Materials Project or the Crystallography Open Database and relaxing it with the learned potential PET-OMat"}, "values": {"resistivity_300K_microohm_cm": null}, "ground_state": {"method": "r²SCAN", "program": "dft", "energy_above_hull_meV_per_atom": 1, "magnetic_order": "antiferromagnetic"}, "notes_on_the_results": {"notes": ["No value is given. PBEsol loses or turns 42% of its moments, so the response would be of another state than the ground state's. Either state may be the real one.", "The run's numbers follow all the same. They may be far off.", "The DFT code relaxed the crystal again in PBEsol, starting from the ground state's magnetic order, where its volume is 2.9% smaller. The moments within its atoms' spheres are 42% smaller than the ground state's. Linear response gave its harmonic phonons and their coupling to each spin's electrons, on a mesh that stands for a supercell 12 Å wide.", "With the spins held as they came out, the Boltzmann equation gives a perfect crystal 49.9 μΩ cm from phonons at 300 K. The mean free path, weighted by the current, is 2.57 nm. That is so short that a real crystal's resistivity would begin to saturate.", "Carriers, in PBEsol: those of each spin have a plasma energy of 2.96 eV and 0.21 states per eV per atom, with λ = 0.82 and λ_tr = 0.89. λ_tr counts each collision by how much it turns the current.", "The two spins conduct alike along every direction, so the current isn't polarised.", "By Drude's formula, the resistivity is scaled from the plasma energies on the Fermi surface's mesh to the converged ones. On half as many points along each axis of that mesh, it differs by 14%. For any spin that carries much of the current, the full mesh's density of states is within 3% of the converged one. The phonons' own mesh wasn't refined."], "on_the_method": {"known_error": "It leaves out magnons and disorder of the spins, and in our tests it gave 0.24 to 0.79 times the measured resistivities of seven magnets that are ordered at 300 K, and Fe's current a polarisation of 21%, against 77% measured in a film (arXiv:2412.20531). Those runs had passed the checks that this one failed."}}, "run_times": {"this_property": ["PBEsol single point, 2 runs (16 atoms, spin-polarised): 4 s (4×4×4 k-mesh) and 14 s (9×9×9 k-mesh) on 4 vCPUs (AMD EPYC).", "PBEsol relaxation (16 atoms, 7×7×7 k-mesh, spin-polarised, 4 steps): 7 s on 16 vCPUs (AMD EPYC).", "PBEsol DFPT electron–phonon coupling with its ground state and Boltzmann resistivity (16 atoms, 6×6×6 k-mesh, 2×2×2 q-mesh, 14×14×14 fine k- and q-mesh, spin-polarised): 29 min on 60 vCPUs (Intel Xeon).", "Together these used 29 vCPU-hours."]}}